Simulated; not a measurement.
{"fragment": "SiCl4", "formula": "SiCl4", "covered_by": "PF3*, 3 in the cell, or 3.1 a nm²", "face": "CsCl-type RuSi(110)", "about": "Part of a network of reactions for the thermal atomic layer deposition of RuSi on itself. The slab was cut from the crystal at rev-vdW-DF2's lattice (a = 2.931 Å), and is 6.3 Å thick, with its lowest 50% of atoms held and Ru and Si outermost. In rev-vdW-DF2 it had the lowest surface energy of 8 endings of 5 low-index faces that aren't polar, each in its smallest cell, at chemical potentials midway between those of the film's equilibria with its two neighbouring solids. In rev-vdW-DF2's tests of this slab with Cl, CO and an adatom, a finer k-mesh than the energies' moved an energy of adsorption by up to 0.03 eV (1.5%), a wider cell (where the site was the same) by 0.02 eV (1.1%), and more held layers by 0.04 eV (2.2%), where the percentages are of those energies' mean size. The film is taken to be this form of the crystal, though it may grow in another, or be amorphous.", "method": "Plane-wave PAW DFT in our DFT code. rev-vdW-DF2 made the structures and vibrations, from starts that learned potentials proposed, and r²SCAN+rVV10, optB88-vdW and RPBE are single points on those structures. optB88-vdW is close kin to rev-vdW-DF2, so their agreement shows little. RPBE has no dispersion, so it binds large fragments too weakly, to the slab and to each other. A star marks what is adsorbed. Energies are electronic, with no zero-point energy unless they say so. PET-MAD ran with D3 dispersion. The slab is Ru32Si32, with its lowest 32 atoms held, in a cell of 0.97 nm² by 27.5 Å, with a dipole correction. Its k-mesh is 2×2 shifted for structures and 3×3 for energies, which are extrapolated from a Gaussian smearing of 0.2 eV. Each energy had a search for lower electronic states. rev-vdW-DF2's also tested for a magnet, and the other methods have spin only where it found one. In a bond or a structure the slab's atoms are marked (s) and the layer's (l), and z is from the slab's highest atom under the layer alone. Atoms count as bonded within 1.22 times the sum of their covalent radii plus 0.1 Å, and hollows of different stacking aren't told apart. Wavenumbers are with the slab held still, so by the reduced mass the stretch of a bond to one of its atoms is too low, by up to about half where that atom is much the lighter. The layer is held still too, so the stretch of a heavy atom's bond to one of its light atoms can be several times too low. The layer's copies are spectators, and whatever the equation names is added to them. Every structure has that same count, which stay whole on the slab but are arranged anew, and its energy is taken against the layer alone, as its own search arranged it, which needn't be the lowest way. What is added can squeeze the spectators into the rest of a small cell, which can cost more than on a wide face at this coverage. Only a metal atom that is added, bare or in a complex, may bond to spectators, and not if one of its ligands is their like. Any other bond to one counts as another species, and so as another step. Whether such a layer would form, or last at a process's temperature, isn't tested here.", "the_layer_alone_in_rev-vdW-DF2": {"copies_by_their_bonds": {"P to 1 Ru": 3}}, "known_errors": ["Against 9 binding energies of H, O and small molecules on Ru, Rh and Ir, derived from measurements, the mean absolute error was 0.33 eV (29% of the mean size) in rev-vdW-DF2, 0.49 (43%) in r²SCAN+rVV10, 0.33 (29%) in optB88-vdW and 0.29 (25%) in RPBE. In rev-vdW-DF2, all of them were too strong. RPBE's error is mostly that of NH₃ and two alkanes, which it binds too weakly or not at all. In rev-vdW-DF2, 7 differences between them of over 0.2 eV (0.61 on average) were 25% off, and 100% had the right sign. So rev-vdW-DF2 missed our pass mark (0.2 eV and 25%, with differences under 50% off and 85% right in sign). Trends between faces are barely tested. No measured case had a halogen, a precursor or a large ligand, or was on Mo or a compound.", "That check is of clean faces. Among spectators only two values were checked, water's binding among O on Ru and CO's barrier to burning among O on Rh (with 0.44 of a layer, against the measured 0.5), and the mean absolute error was 0.18 eV (20% of the mean size) in rev-vdW-DF2, 0.33 (37%) in r²SCAN+rVV10, 0.18 (21%) in optB88-vdW and 0.27 (30%) in RPBE. These are too few for a pass.", "A lower arrangement may exist. A fragment that is no step's reactant has seldom had such a start.", "Of 161 random states and tops on covered faces, a search twice as long from another seed found one lower by over 0.1 eV for 29 (18%), by 1.12 eV at most, and only a higher one for 25. It found one for 1 of the 2 that had none.", "In 14 random cases with no spin in the narrower cells, VASP's r²SCAN+rVV10 gave the saddles' heights over their two ends within 0.008 eV of this program's on average (1.0% of their mean size), and 0.04 eV at worst."], "search": "The learned potential PET-MAD relaxed 56 starts, and then 32 changes to the lowest. The starts brought the free molecule down onto the layer or into a hole in it, or took its poses from the clean face, so a lower form may lie behind a barrier. Another learned potential relaxed the lowest again. DFT relaxed 6 of the proposed structures.", "reaction": "SiCl4(g) → SiCl4*", "its_energy_eV": {"covered": {"rev-vdW-DF2": -0.45, "r²SCAN+rVV10": -0.64, "optB88-vdW": -0.59, "RPBE": 0.3, "range": "0.94 eV, 190% of their mean size (0.19 eV without RPBE)", "signs": "differ, but only by RPBE's"}, "clean": {"rev-vdW-DF2": -0.42, "r²SCAN+rVV10": -0.52, "optB88-vdW": -0.51, "RPBE": 0.4}}, "rise_from_the_clean_face_eV": {"rev-vdW-DF2": -0.03, "r²SCAN+rVV10": -0.11, "optB88-vdW": -0.09, "RPBE": -0.1, "range": "0.08 eV, of values near zero (0.08 eV without RPBE)", "signs": "too near zero to tell"}, "in_rev-vdW-DF2": {"bonded": "it lies clear of the slab", "bonded_on_the_clean_face": "no bond to the slab", "bonds_to_the_slab_Å": "none, and the nearest contact is 4.11 Å", "own_bonds_Å": {"Cl1–Si2": 2.04, "Si2–Cl3": 2.04, "Si2–Cl4": 2.04, "Si2–Cl5": 2.04}, "bader_charge_e": 0.01, "bader_charges_e": {"Cl1": -0.72, "Si2": 2.87, "Cl3": -0.71, "Cl4": -0.71, "Cl5": -0.71}, "work_function_eV": {"the_layer_alone": 5.3, "with_it": 5.3}, "wavenumbers_cm-1": "16 24 32 33 38 44 139 142 206 207 208 395 577 586 589", "to_the_nearest_spectators_Å": ["Cl1–F(l) 3.33", "Si2–F(l) 3.42", "Si2–F(l) 3.44"], "structure_Å": "Cl1 0.00 0.00 3.58; Si2 0.88 1.25 4.93; Cl3 2.16 0.17 6.09; Cl4 -0.55 2.09 6.10; Cl5 1.91 2.71 3.96; F(l) -1.91 -2.67 3.03; F(l) 3.30 -0.02 2.87; F(l) -1.14 3.11 2.87"}, "run_times": ["a search for a fragment's layers with the learned potential PET-MAD (96 atoms): 1,677 s on 16 vCPUs (AMD EPYC).", "anneals by molecular dynamics, and relaxations with a learned potential, and not DFT (76 atoms): 158 s on one shared H100.", "relaxations with a learned potential, and not DFT, 2 runs (76 to 81 atoms): 2 s each on one shared H100.", "rev-vdW-DF2 relaxation of a slab in our DFT code, 11 runs (76 to 81 atoms): 32 to 726 s each on 16 vCPUs (AMD EPYC, Intel Xeon).", "rev-vdW-DF2 single point on a slab in our DFT code, with a search for lower electronic states, 4 runs (76 to 81 atoms): 41 to 528 s each on 16 vCPUs (AMD EPYC, Intel Xeon).", "a search for a fragment's poses with the learned potential PET-MAD (69 atoms): 514 s on 16 vCPUs (AMD EPYC).", "a search for a fragment's poses among spectators with the learned potential PET-MAD (81 atoms): 214 s on 16 vCPUs (Intel Xeon).", "r²SCAN+rVV10 single point on a slab in our DFT code, with a search for lower electronic states, 2 runs (76 to 81 atoms): 112 to 113 s each on 16 vCPUs (AMD EPYC).", "optB88-vdW single point on a slab in our DFT code, with a search for lower electronic states, 2 runs (76 to 81 atoms): 46 to 78 s each on 16 vCPUs (Intel Xeon).", "RPBE single point on a slab in our DFT code, with a search for lower electronic states, 2 runs (76 to 81 atoms): 30 s each on 16 vCPUs (AMD EPYC).", "rev-vdW-DF2 force constants of an adsorbate by finite differences in our DFT code (81 atoms): 419 s on 16 vCPUs (AMD EPYC)."]}